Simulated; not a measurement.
{"formula": "Ba4Co3NbO12", "space_group": "P1", "property": "surface energy and band edges", "of": {"face": "(1 1 1)", "terminations": ["Ba, with O at 0.09 Å beneath it as cut", "BaO, with Ba at 0.77 Å beneath it as cut"]}, "method": {"name": "r²SCAN+U (U = 2.3 eV on Co) on a slab", "program": "dft"}, "notes": ["The cut breaks 28.7 Ba–O (2.79 to 2.98 Å) and 3.6 Co–O (1.89 to 1.97 Å) bonds per nm², for the two new faces together.", "The slab's two sides differ, so its energy and stress are their means, and any pair of numbers is in the order of the terminations.", "With a U, the d or f electrons at a face may have several states, and no other was sought.", "The slab is bare and stoichiometric. A learned potential (PET-OMat) chose its cut.", "The remaining notes are on the crystal's structure and ground state.", "In our tests on oxides, the gap in r²SCAN with a U missed measured ones by 0.5 eV on average, and was about as often too wide as too narrow.", "r²SCAN+U can choose the wrong magnetic order, or give one to a crystal that really has none.", "With a U, an order of the d orbitals can distort a crystal far more than it really does."], "caution": "Some of these results are doubtful; see the notes after them.", "values": {"mean_surface_energy_J_per_m2": null, "ionisation_energy_eV": null, "electron_affinity_eV": null}, "structure": {"cell": {"a": 5.66, "b": 5.664, "c": 9.822, "alpha": 73.47, "beta": 89.92, "gamma": 60.08}, "sites": [["Ba", "1a", 0, 0, 0], ["Ba", "1a", 0.1548, 0.6912, 0.4669], ["Ba", "1a", 0.5828, 0.8343, 0.7511], ["Ba", "1a", 0.7429, 0.517, 0.2251], ["Co", "1a", 0.2805, 0.4366, 0.847], ["Co", "1a", 0.3731, 0.2558, 0.1128], ["Co", "1a", 0.461, 0.0816, 0.377], ["Nb", "1a", 0.8696, 0.261, 0.6086], ["O", "1a", 0.0349, 0.4954, 0.9772], ["O", "1a", 0.0762, 0.8477, 0.734], ["O", "1a", 0.0808, 0.3484, 0.7368], ["O", "1a", 0.1596, 0.1786, 0.4912], ["O", "1a", 0.2703, 0.0256, 0.2412], ["O", "1a", 0.2714, 0.4618, 0.2393], ["O", "1a", 0.4698, 0.4933, 0.9791], ["O", "1a", 0.472, 0.0557, 0.9826], ["O", "1a", 0.5708, 0.3488, 0.7377], ["O", "1a", 0.6618, 0.1775, 0.4924], ["O", "1a", 0.6634, 0.673, 0.4939], ["O", "1a", 0.7105, 0.0233, 0.2427]], "relaxed_in": "r²SCAN+U (U = 2.3 eV on Co)", "starting_structure": "a guess, made by putting other elements into another crystal's structure, and relaxing or resizing it with learned potentials", "slab": {"atoms": 200, "thickness_A": 23.1, "surface_cell": {"a": 9.85, "b": 11.33, "gamma": 90.3}}}, "ground_state": {"method": "r²SCAN+U", "program": "dft", "energy_above_hull_meV_per_atom": 0, "magnetic_order": "antiferromagnetic"}, "notes_on_the_results": {"notes": ["Those differ slightly, which adds to the error of any difference between the runs, and can by itself fail a check.", "As cut, the slab has an electric field inside, from a polar cut or from charge that passes between its sides, and it wasn't relaxed. Another termination of this face needn't have one. Such a field tilts a slab's levels, and makes its energy depend on its thickness. So its figures are unreliable, and none is given as a value.", "The remaining notes are on the crystal's structure and ground state.", "The crystal's structure is within 0.1 Å of space group R3m.", "The crystal's relaxation began in space group R-3m with 20 atoms in the primitive cell, and didn't keep that symmetry."], "on_the_method": {"known_error": "None applies, since it gives no value."}}, "run_times": {"this_property": ["The learned potential PET-OMat, first guess at the structure, which DFT may not use (40 atoms): 16 s on 4 vCPUs (AMD EPYC).", "The learned potential PET-OMat, screening and relaxations of candidate slabs, 8 runs: from 12 s (at most 96 atoms) to 7.2 min (at most 200 atoms, 10 faces) on 16 vCPUs, summing to 21 min.", "r²SCAN+U single point, 8 runs (spin-polarised, cell with vacuum): from 28 min (200 atoms, 6 k-points) to 1.7 h (200 atoms, 30 k-points) on 32 vCPUs, summing to 8.2 h.", "r²SCAN+U single point, 18 runs (spin-polarised): from 46 s (40 atoms, 30 k-points) to 43 min (200 atoms, 6 k-points, cell with vacuum) on 16 vCPUs (AMD EPYC), summing to 3.4 h.", "r²SCAN+U relaxation in a fixed cell, 6 runs (spin-polarised): from 2.6 min (40 atoms, 30 k-points, 8 steps) to 17 min (120 atoms, 4 k-points, cell with vacuum, 8 steps) on 16 vCPUs (AMD EPYC), summing to 57 min.", "r²SCAN+U relaxation in a fixed cell, 4 runs (200 atoms, spin-polarised, cell with vacuum): from 35 min (6 k-points, 12 steps) to 1.7 h (16 k-points, 10 steps) on 32 vCPUs, summing to 5.3 h.", "r²SCAN+U single point with band energies, 2 runs (200 atoms, 30 k-points, bands at 14 k-points, spin-polarised, cell with vacuum): 40 to 41 min each on 32 vCPUs (AMD EPYC).", "r²SCAN+U single point with band energies (40 atoms, 16 k-points, bands at 1 k-point, spin-polarised): 29 s on 16 vCPUs (AMD EPYC).", "r²SCAN+U single point, with its SCF unconverged, 5 runs (spin-polarised, cell with vacuum): from 73 min (120 atoms, 12 k-points) to 3.2 h (200 atoms, 6 k-points) on 32 vCPUs, summing to 10 h.", "r²SCAN+U single point, out of memory, 4 runs (spin-polarised, cell with vacuum): from 7 s (120 atoms, 12 k-points) to 14 min (120 atoms, 60 k-points) on 32 vCPUs, summing to 15 min.", "r²SCAN+U single point (120 atoms, 12 k-points, spin-polarised, cell with vacuum): 83 min on 32 vCPUs (Intel Xeon).", "HSE06 single point with band energies (40 atoms, 16 k-points, bands at 2 k-points, spin-polarised): 36 min on 32 vCPUs (AMD EPYC).", "PBEsol+U single point, 2 runs (40 atoms, 6 k-points, spin-polarised): 27 to 47 s each on 4 vCPUs (AMD EPYC).", "PBEsol+U search for the lowest filling of the orbitals (40 atoms, 6 k-points, spin-polarised, light settings): 14 min on 4 vCPUs (AMD EPYC).", "HSE06 single point with band energies (40 atoms, 16 k-points, bands at 2 k-points, spin-polarised): 3.3 min on 32 vCPUs (AMD EPYC).", "Together these used 950 vCPU-hours.", "These runs were for 8 cuts of its faces together."]}}